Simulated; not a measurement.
{"formula": "BaPtAs", "space_group": "P2_13", "property": "Bader charges", "method": {"name": "r²SCAN+rVV10, with Bader's analysis of the density", "program": "our DFT code", "known_error": "In our tests on over 100 crystals, our DFT code's and VASP's mean charges of an element differed by 0.01 e in the median, and by about 0.3 e at most, in perchlorates, where our DFT code's match a calculation with all the electrons."}, "notes": ["A Bader charge is not an oxidation state: in a salt it's usually smaller, and in an alloy it also counts how the atoms share the space.", "Our own script averages the atoms' charges, and gives any maximum of the density on a bond between two like atoms of a non-metal or metalloid to those atoms.", "Electrons between the atoms, as in an electride, count as an atom's unless the density has a maximum there.", "The values leave out spin–orbit coupling."], "caution": "The crystal's structure or ground state is in some doubt; see the notes after the results.", "structure": {"cell": {"a": 6.728}, "sites": [["Ba", "4a", 0.1132, 0.1132, 0.1132], ["Pt", "4a", 0.4034, 0.4034, 0.4034], ["As", "4a", 0.8287, 0.8287, 0.8287]], "relaxed_in": "r²SCAN+rVV10", "starting_structure": "a calculated one from the Materials Project"}, "values": {"mean_charges_e": {"Ba": 1.29, "Pt": -0.88, "As": -0.41}, "mean_basin_volumes_Å3": {"Ba": 26.5, "Pt": 27.3, "As": 22.3}}, "ground_state": {"method": "r²SCAN+rVV10", "program": "our DFT code", "energy_above_hull_meV_per_atom": 0, "magnetic_order": "none"}, "notes_on_the_results": {"notes": ["The remaining notes are on the crystal's structure and ground state.", "Only estimates put some other structures of this formula higher, so one may still be lower. They rest partly on a stored DFT result in our DFT code's r²SCAN, shifted by a fit to the scale of our DFT code's r²SCAN+rVV10, and partly on a structure that a learned potential relaxed, and DFT didn't."]}, "run_times": {"this_property": ["Our DFT code, r²SCAN+rVV10 single point with Bader charges (12 atoms, 432 k-points): 15 s on 16 vCPUs (AMD EPYC)."]}}